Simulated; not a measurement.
{"formula": "Ga4As3P", "space_group": "P-43m", "property": "barrier to an ion's migration", "of": {"ion": "Ga", "charge": 3, "mechanism": "vacancy", "path": "the easiest"}, "method": {"name": "HSE06 in a supercell, on paths from nudged elastic bands in the learned potential PET-MAD", "program": "The DFT code, with UPET 0.3.1 and ASE 3.30 for the paths", "known_error": "In our tests on 21 barriers of charged defects in insulators, nearly all of them vacancies, HSE06 missed the measured one by 0.16 eV on average and was too low in 17, where r²SCAN missed by 0.13 eV; none of those had a charge of over 2, for which supercells err more."}, "notes": ["The barrier is the least energy, above the lowest form of one isolated vacancy, at which the hops that were found join into an endless path. The energy to make the vacancy, its binding to other defects, and zero-point motion are left out.", "The potential's own values come from structures that the learned potential PET-MAD relaxed and DFT didn't. The potential was trained on r²SCAN, and has no notion of charge.", "HSE06 samples the supercell's whole zone with one special k-point.", "The limiting hop is that of DFT's path, and needn't be the one that sets the potential's own barrier.", "Fixed settings of the search for hops, unless a run says otherwise: BFGS relaxes the defect's forms to 0.015 eV/Å or for 150 steps, whichever comes first. A band starts with 5 to 9 images between its ends, and has springs of 1 eV/Å² and the improved tangent. FIRE moves it to 0.3 eV/Å or for 25 steps, and then, with its top image climbing and looser limits for the others, to 0.04 eV/Å or for 80 steps. A band that passes a resting place is split there. A top image that hasn't settled is then moved on its own, by BFGS. A hop is given up if its ends relax to other places, if over 0.12 eV/Å is left on its top image, or if an atom jumps over 2.2 Å between images. In a larger cell BFGS relaxes each form and saddle to 0.01 eV/Å or for 110 steps, with a saddle kept from moving along its band. Any band still running 120 minutes into the search is stopped, and so is any relaxation at 180 minutes.", "Fixed settings of DFT's correction of a hop: it takes up to 10 quasi-Newton steps, which start from the potential's force constants and move no atom over 0.2 Å. They end once the next is predicted to change the energy by under 0.02 eV, or 0.06 after the last that is allowed, and that change is added. A saddle whose first forces reach 0.15 eV/Å (rms) is also tested by a step off it, if any step is left. HSE06 takes its own such steps after the semilocal functional's, from that one's geometry and force constants wherever it has settled the cell.", "The remaining notes are on the crystal's structure and ground state.", "The gap in r²SCAN is typically 20 to 30% too narrow, by our tests."], "caution": "Some of these results are doubtful; see the notes after them.", "structure": {"cell": {"a": 5.611}, "sites": [["Ga", "4e", 0.2457, 0.2457, 0.2457], ["As", "3c", 0, 0.5, 0.5], ["P", "1a", 0, 0, 0]], "relaxed_in": "r²SCAN", "starting_structure": "an ordered model of a disordered alloy, made by putting other elements into a structure from the Materials Project or the Crystallography Open Database and relaxing it with the learned potential PET-OMat"}, "values": {"barrier_eV": 1.92, "path_crosses_the_crystal": "in all three directions", "hops_calculated_in_DFT": [{"between": "two Ga sites", "length_Å": 3.9, "direction": "along ⟨110⟩", "saddle_above_the_lowest_form_eV": 1.9}, {"between": "two Ga sites", "length_Å": 4.04, "direction": "along ⟨110⟩", "saddle_above_the_lowest_form_eV": 1.92}, {"between": "two Ga sites", "length_Å": 3.97, "direction": "along ⟨110⟩", "saddle_above_the_lowest_form_eV": 2.09}], "neighbours_of_the_moving_ion": {"at_the_limiting_saddle": "3 As at 2.34 to 2.64 Å, 2 more As at 2.90 Å and 2 Ga at 3.28 Å", "nearest_other_atom_there": "As at 3.70 Å", "nearest_As_there_had_they_not_moved": "1.96 to 2.79 Å", "nearest_As_when_it_is_on_its_lattice_site": "3 at 2.44 Å"}, "by_the_learned_potential_alone": {"barrier_without_size_correction_eV": 1.75, "energies_along_the_limiting_hop_without_size_correction_eV": [0.0, 0.27, 1.2, 1.7, 1.64, 1.41, 0.92, 0.11, 0.0], "limiting_hop_bows_by_Å": 0.8}}, "ground_state": {"method": "r²SCAN", "program": "dft", "energy_above_hull_meV_per_atom": 5, "magnetic_order": "none"}, "notes_on_the_results": {"notes": ["The supercell has 64 atoms and repeats every 11.2 Å, with the crystal's lattice held. The vacancy is made by removing Ga³⁺, against a uniform background charge, so no polaron goes with it. A real vacancy may take a lower charge than that. The lattice is r²SCAN's, and HSE06's own could give another barrier. The potential has no notion of charge, so its own energies may be those of another charge.", "The barrier isn't corrected for the strain between the defect and its periodic copies, which is often worth 0.1 eV. The potential's correction, from a cell of 256 atoms (19.4 Å), wasn't applied, since not every form and saddle could be followed into that cell. By a sum over point charges, the charge's interaction with its copies makes the barrier too high by about 1.3 eV divided by the static permittivity, which wasn't calculated.", "For comparison, r²SCAN by the DFT code puts the limiting saddle 1.92 eV above the same form of the vacancy, in the same supercell, where HSE06 has 1.92.", "On the vacancy and the saddle as r²SCAN had relaxed them, HSE06 found forces of 0.07 and 0.05 eV/Å (rms), so small that the gain from relaxing was only estimated.", "In the supercell the potential has 1.75 eV for the saddle that limits its own easiest path, and on the same structures, with no atom moved, a second potential, PET-OMat, has 1.60 eV.", "The search follows a limited number of forms and hops, and can miss a lower path. Of 4 candidate hops, 3 were followed to a saddle."]}, "run_times": {"this_property": ["HSE06 single point, 5 runs: from 11 s (8 atoms, 32 k-points) to 85 s (63 atoms, 1 k-point, charged cell) on 16 vCPUs (AMD EPYC), summing to 5.2 min.", "r²SCAN single point, 24 runs: from 6 s (8 atoms, 32 k-points) to 72 s (63 atoms, 1 k-point, charged cell) on 4 vCPUs, summing to 18 min.", "The learned potential PET-MAD, relaxations and nudged elastic bands for a vacancy's hops (63 atoms, at least 3 paths, minima and saddles relaxed again with 255 atoms): 3.4 min on 16 vCPUs (AMD EPYC).", "The learned potential PET-MAD, finite-difference Hessian to precondition DFT's steps, 4 runs (63 atoms): 34 to 52 s each on 4 vCPUs, summing to 3.1 min.", "Together these used 3.7 vCPU-hours."]}}